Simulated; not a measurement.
{"fragment": "CH2OH", "formula": "CH3O", "covered_by": "chd*, 2 in the cell, or 1.2 a nm²", "abbreviations": {"chd": "1,3-cyclohexadiene, C6H8"}, "face": "Ru(10-15)", "about": "Part of a network of reactions for the thermal atomic layer deposition of Ru on itself. The slab was cut from the crystal at rev-vdW-DF2's lattice (a = 2.711, c = 4.276 Å), and is 7.2 Å thick, with its lowest 50% of atoms held. It has narrow (0001) terraces, between steps of both close-packed sorts. In rev-vdW-DF2's tests of this slab with Cl, CO and an adatom, a finer k-mesh than the energies' moved an energy of adsorption by up to 0.01 eV (0.6%), a wider cell (where the site was the same) by 0.01 eV (0.6%), and more held layers by 0.13 eV (7.0%), where the percentages are of those energies' mean size.", "method": "Plane-wave PAW DFT in our DFT code. rev-vdW-DF2 made the structures and vibrations, from starts that learned potentials proposed, and r²SCAN+rVV10, optB88-vdW and RPBE are single points on those structures. optB88-vdW is close kin to rev-vdW-DF2, so their agreement shows little. RPBE has no dispersion, so it binds large fragments too weakly, to the slab and to each other. A star marks what is adsorbed. Energies are electronic, with no zero-point energy unless they say so. PET-MAD ran with D3 dispersion. The slab is Ru100, with its lowest 50 atoms held, in a cell of 1.69 nm² by 25 Å, with a dipole correction. Its k-mesh is 2×2 shifted for structures and 2×2 shifted for energies, which are extrapolated from a Gaussian smearing of 0.2 eV. Each energy had a search for lower electronic states. rev-vdW-DF2's also tested for a magnet, and the other methods have spin only where it found one. In a bond or a structure the slab's atoms are marked (s) and the layer's (l), and z is from the slab's highest atom under the layer alone. Atoms count as bonded within 1.22 times the sum of their covalent radii plus 0.1 Å, and hollows of different stacking aren't told apart. Wavenumbers are with the slab held still, so by the reduced mass the stretch of a bond to one of its atoms is too low, by up to about half where that atom is much the lighter. The layer is held still too, so the stretch of a heavy atom's bond to one of its light atoms can be several times too low. The layer's copies are spectators, and whatever the equation names is added to them. Every structure has that same count, which stay whole on the slab but are arranged anew, and its energy is taken against the layer alone, as its own search arranged it, which needn't be the lowest way. What is added can squeeze the spectators into the rest of a small cell, which can cost more than on a wide face at this coverage. Only a metal atom that is added, bare or in a complex, may bond to spectators, and not if one of its ligands is their like. Any other bond to one counts as another species, and so as another step. Whether such a layer would form, or last at a process's temperature, isn't tested here.", "the_layer_alone_in_rev-vdW-DF2": {"copies_by_their_bonds": {"C to 1 Ru (×4)": 2}}, "known_errors": ["Against 9 binding energies of H, O and small molecules on Ru, Rh and Ir, derived from measurements, the mean absolute error was 0.33 eV (29% of the mean size) in rev-vdW-DF2, 0.49 (43%) in r²SCAN+rVV10, 0.33 (29%) in optB88-vdW and 0.29 (25%) in RPBE. In rev-vdW-DF2, all of them were too strong. RPBE's error is mostly that of NH₃ and two alkanes, which it binds too weakly or not at all. In rev-vdW-DF2, 7 differences between them of over 0.2 eV (0.61 on average) were 25% off, and 100% had the right sign. So rev-vdW-DF2 missed our pass mark (0.2 eV and 25%, with differences under 50% off and 85% right in sign). Trends between faces are barely tested. No measured case had a halogen, a precursor or a large ligand, or was on Mo or a compound.", "That check is of clean faces. Among spectators only two values were checked, water's binding among O on Ru and CO's barrier to burning among O on Rh (with 0.44 of a layer, against the measured 0.5), and the mean absolute error was 0.18 eV (20% of the mean size) in rev-vdW-DF2, 0.33 (37%) in r²SCAN+rVV10, 0.18 (21%) in optB88-vdW and 0.27 (30%) in RPBE. These are too few for a pass.", "A lower arrangement may exist. A fragment that is no step's reactant has seldom had such a start.", "Of 161 random states and tops on covered faces, a search twice as long from another seed found one lower by over 0.1 eV for 29 (18%), by 1.12 eV at most, and only a higher one for 25. It found one for 1 of the 2 that had none.", "In 14 random cases with no spin in the narrower cells, VASP's r²SCAN+rVV10 gave the saddles' heights over their two ends within 0.008 eV of this program's on average (1.0% of their mean size), and 0.04 eV at worst."], "search": "The learned potential PET-MAD relaxed 66 starts, and then 32 changes to the lowest. Some were set aside, as it bonded to a spectator (5 starts); a spectator broke up (4 starts). Another learned potential relaxed the lowest again. DFT relaxed 4 of the proposed structures.", "reaction": "CH4(g) + H2O(g) → CH2OH* + 1.5 H2(g)", "its_energy_eV": {"covered": {"rev-vdW-DF2": 0.69, "r²SCAN+rVV10": 0.71, "optB88-vdW": 0.64, "RPBE": 1.47, "range": "0.83 eV, 95% of their mean size (0.07 eV without RPBE)", "signs": "agree"}, "clean": {"rev-vdW-DF2": 0.36, "r²SCAN+rVV10": 0.32, "optB88-vdW": 0.35, "RPBE": 1.15}}, "rise_from_the_clean_face_eV": {"rev-vdW-DF2": 0.34, "r²SCAN+rVV10": 0.4, "optB88-vdW": 0.3, "RPBE": 0.33, "range": "0.10 eV, 29% of their mean size (0.10 eV without RPBE)", "signs": "agree"}, "in_rev-vdW-DF2": {"bonded": "C to 1 Ru; O to 1 Ru", "bonded_on_the_clean_face": "C to 1 Ru; O to 1 Ru", "bonds_to_the_slab_Å": {"C1–Ru(s)": [2.09], "O4–Ru(s)": [2.23]}, "own_bonds_Å": {"C1–H2": 1.1, "C1–H3": 1.1, "C1–O4": 1.47, "O4–H5": 0.99}, "bader_charge_e": -0.25, "bader_charges_e": {"C1": 0.18, "H2": 0.02, "H3": 0.04, "O4": -1.03, "H5": 0.54}, "work_function_eV": {"the_layer_alone": 4.21, "with_it": 4.17}, "wavenumbers_cm-1": "69 143 152 294 446 513 636 814 1046 1104 1277 1374 2915 3007 3305", "to_the_nearest_spectators_Å": ["H5–H(l) 2.85", "O4–H(l) 3.42"], "structure_Å": "C1 0.00 0.00 1.90; H2 -1.05 0.13 2.20; H3 0.68 0.40 2.66; O4 0.30 -1.44 1.82; H5 -0.45 -1.86 1.33; Ru(s) 0.28 1.00 0.08; Ru(s) 1.65 -1.41 0.04; H(l) -3.11 -2.13 2.34; H(l) -0.18 -4.69 2.78"}, "notes": ["Some of the clean face's values are from a cell of another width."], "run_times": ["a search for a fragment's layers with the learned potential PET-MAD (198 atoms): 7,000 s on 16 vCPUs (AMD EPYC).", "anneals by molecular dynamics, and relaxations with a learned potential, and not DFT (128 atoms): 88 s on one shared H100.", "relaxations with a learned potential, and not DFT, 2 runs (128 to 133 atoms): 2 s each on one shared H100.", "rev-vdW-DF2 relaxation of a slab in our DFT code, 8 runs (128 to 133 atoms): 254 to 1,298 s each on 16 vCPUs (AMD EPYC, Intel Xeon).", "rev-vdW-DF2 single point on a slab in our DFT code, with a search for lower electronic states, 4 runs (128 to 133 atoms): 129 to 1,140 s each on 16 vCPUs (AMD EPYC, Intel Xeon).", "a search for a fragment's poses with the learned potential PET-MAD (105 atoms): 247 s on 16 vCPUs (AMD EPYC).", "a search for a fragment's poses among spectators with the learned potential PET-MAD (133 atoms): 658 s on 16 vCPUs (Intel Xeon).", "r²SCAN+rVV10 single point on a slab in our DFT code, with a search for lower electronic states, 2 runs (128 to 133 atoms): 284 to 295 s each on 16 vCPUs (AMD EPYC).", "optB88-vdW single point on a slab in our DFT code, with a search for lower electronic states, 2 runs (128 to 133 atoms): 104 to 107 s each on 16 vCPUs (AMD EPYC, Intel Xeon).", "RPBE single point on a slab in our DFT code, with a search for lower electronic states, 2 runs (128 to 133 atoms): 68 to 81 s each on 16 vCPUs (AMD EPYC, Intel Xeon).", "rev-vdW-DF2 force constants of an adsorbate by finite differences in our DFT code (133 atoms): 2,745 s on 16 vCPUs (Intel Xeon)."]}